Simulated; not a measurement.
{"what": "The least recoil energy that knocks S off a surface, as in sputtering and in the ion step of plasma atomic layer etching", "surface": "bare Mo(110), then modified (added S: 4 in the cell, or 4.8 per nm²)", "kick": "It's given to the S atom, along the outward normal.", "series": "Other records change the material, its ending, the modifier, its coverage, the kicked atoms or the angle.", "method": "Born–Oppenheimer molecular dynamics in plane-wave PAW DFT, with r²SCAN in VASP, a cutoff of 400 eV and no dipole correction. It has a shifted 2×2 mesh, Gaussian smearing of 0.2 eV, whose free energy it follows, and the PAW files Mo and S.", "search": "The kicked atoms are given one common velocity, and the rest start still, at 0 K. Velocity Verlet moves them on VASP's forces, with no thermostat and a time step that keeps each move under about 0.1 Å. As bonds stretch, the electrons are solved again from spin-polarised starts, and a lower state is taken. A trial near the threshold then goes back to about where that state became the lower. The energy that it still gains is added to the outward motion of the kicked atoms and their ligands. A trial ends once the leading atom has turned back, or has come clear, with whatever it carries, by 2.5 Å more than the covalent radii's sum and at least 4 Å, or by 0.8 Å less once it's over the whole slab and pulled by under 0.2 eV/Å. One that does neither in 1.6 ps or 700 steps, or that nears the slab's next image, counts as not leaving. One that is clear counts as leaving if it has energy to spare. That is its kinetic energy along the normal, less the binding that remains and the numerical drift of the total energy, of which a hot molecule, or one with atoms that weren't kicked, is charged only its rise's share. The binding comes from the slab and the fragment calculated apart, each neutral and as it stands. Kicks are tried until one that takes it off and one that doesn't lie within 6%. That assumes that a stronger kick never does less, which can fail where the atom runs into others or can take them with it. Where that seemed likely, a weaker kick was tried too.", "limits": "This is one site and one direction, and counts only the first flight. What leaves is taken to be neutral, and the electrons stay in their lowest state that was found. Their total spin is free to change, which a real flight may be too quick for, and would then cost more. There are no vibrations, which would spread the threshold, and no spin–orbit coupling, which would lower it for a heavy open-shell atom. It isn't the ion energy at which sputtering begins, since an ion passes on only part of its energy, and that has to be turned outwards.", "check_against_measurements": "Three thresholds in r²SCAN were checked against electron-beam damage. A threshold's largest part is the energy to free an atom, which was checked by 24 elements' cohesive energies, without zero-point or spin–orbit terms. In r²SCAN those are a mean of 0.36 eV (6%) off, and the differences between elements 0.51 eV (25%), of which 94% have the right sign. The three thresholds meet the marks that were set beforehand, but those differences miss theirs, of 20%, so a comparison between elemental solids is rough. Its bonds to other elements weren't checked.", "slab": "Mo₆₀S₄, over 84 Å². The slab was cut from the bulk crystal, with 5 atomic layers. The lowest 2 are held at the bulk's places. The modified layer is the lowest, in r²SCAN+rVV10 in our DFT code, of those that learned potentials proposed after 7,823 trial structures. A plasma leaves a layer that is less ordered, and often thicker. Its lattice is r²SCAN+rVV10's, from our DFT code. Its free atoms were relaxed in r²SCAN in VASP, to a largest force of 0.02 eV/Å.", "threshold_in_r²SCAN": {"eV": 6.13, "between_eV": [5.969, 6.297], "found": "as the middle of those two kicks, to within 2.7%", "the_S_leaves_just_above_it_as": "S", "ratio_to_the_frozen_removal_energy": 1.05}, "the_kicked_atoms": {"about": "In r²SCAN, before the kick. Bonds are judged by distance, up to 1.25 times the covalent radii's sum, but none is counted between a compound's cations, and only one for an H on a non-metal. Bader's charges scatter by about 0.1 e between like atoms.", "kicked_mass_Da": 32.1, "depth_of_the_S_under_the_highest_atom_Å": 0.0, "bonds_to_the_rest_Å": {"S–Mo": [2.41, 2.41, 2.44]}, "Bader_charges_e": {"the_kicked_S": -0.7, "mean_of_the_atoms_that_hold_it": {"Mo": 0.35}}}, "frozen_removal_energy": {"about": "The energy to take the kicked atoms far away with every atom frozen, theirs and the slab's, as single points on the r²SCAN structure. The slab and the free atoms are each neutral, and each the lowest that a few starting spins led to. The other methods start from r²SCAN's electronic states, and only rVV10 has long-range dispersion. Nothing relaxes, so it's more than a desorption energy.", "eV": {"r²SCAN": 5.85, "r²SCAN+rVV10": 6.07, "PBEsol": 6.39, "RPBE": 5.32}, "the_methods": "agree that it costs energy", "spread_eV": 1.07, "spread_%_of_r²SCAN's": 18.3, "moments_in_r²SCAN_μB": {"free S": 2, "the slab that is left": 0.0}}, "trials_in_r²SCAN": [{"kick_eV": 5.969, "outcome": "the S turned back", "after_fs": 206, "steps_calculated": 63, "highest_rise_Å": 2.62, "gained_by_changes_of_spin_state_eV": 0.04, "drift_of_the_total_energy_%_of_the_kick": -0.4}, {"kick_eV": 6.297, "outcome": "S leaves", "after_fs": 104, "steps_calculated": 39, "highest_rise_Å": 2.85, "kinetic_energy_along_the_normal_eV": 0.3, "binding_that_remains_eV": 0.15, "spare_eV": 0.17, "gained_by_changes_of_spin_state_eV": 0.05, "drift_of_the_total_energy_%_of_the_kick": -0.3}, {"kick_eV": 8.494, "outcome": "S leaves", "after_fs": 59, "steps_calculated": 37, "highest_rise_Å": 2.94, "kinetic_energy_along_the_normal_eV": 2.58, "binding_that_remains_eV": 0.13, "spare_eV": 2.48, "gained_by_changes_of_spin_state_eV": 0.08, "drift_of_the_total_energy_%_of_the_kick": -0.3}], "the_slowest_flight_that_left": {"about": "In r²SCAN, after the kick of 6.297 eV. The rise, the kinetic energy and the pull are along the normal, for the centre of mass of the kicked atoms with any ligands that hung on them, less any that have broken away. Their moment is that within the PAW spheres, which hold only part of it.", "columns": ["fs", "rise_Å", "kinetic_energy_eV", "the_cell's_potential_energy_eV", "pull_back_eV_per_Å", "moment_μB"], "rows": [[8.9, 0.53, 4.97, 1.31, 3.96, 0.0], [19.91, 1.05, 2.84, 3.36, 3.76, 0.0], [35.28, 1.58, 1.37, 4.72, 1.75, 0.67], [52.91, 2.01, 0.76, 5.32, 1.06, 0.86], [82.58, 2.54, 0.4, 5.78, 0.42, 1.0]], "hardest_pull_eV_per_Å": 4.15, "at_a_rise_of_Å": 0.7, "as_S_comes_clear": {"angle_from_the_normal_deg": 9, "kinetic_energy_of_its_sideways_motion_eV": 0.01, "kinetic_energy_of_the_slab_eV": 0.13, "largest_move_of_an_atom_of_the_slab_Å": 0.2}}, "least_energy_of_a_particle_that_could_give_the_kick": {"about": "By the kinematics of one elastic head-on collision, from the r²SCAN threshold. They hold only for one direct hit from behind the atom, as by an electron that has crossed a thin foil, and aren't thresholds for a plasma's ions.", "an_ion_eV": {"He": 15.5, "Ne": 6.47, "Ar": 6.21, "Kr": 7.66, "Xe": 9.72}, "an_electron_keV": 82.9}, "tests_of_the_method": {"The frozen removal energy in r²SCAN on a shifted 4×4 mesh": {"eV": 5.91, "difference_eV": 0.06, "difference_%": 1.0}}, "structure": {"about": "In Å, with atoms counted from 0.", "cell": [[10.428, 0.0, 0.0], [-3.792, 8.044, 0.0], [0.0, 0.0, 24.7]], "symbols": ["Mo", "Mo", "Mo", "Mo", "Mo", "Mo", "Mo", "Mo", "Mo", "Mo", "Mo", "Mo", "Mo", "Mo", "Mo", "Mo", "Mo", "Mo", "Mo", "Mo", "Mo", "Mo", "Mo", "Mo", "Mo", "Mo", "Mo", "Mo", "Mo", "Mo", "Mo", "Mo", "Mo", "Mo", "Mo", "Mo", "Mo", "Mo", "Mo", "Mo", "Mo", "Mo", "Mo", "Mo", "Mo", "Mo", "Mo", "Mo", "Mo", "Mo", "Mo", "Mo", "Mo", "Mo", "Mo", "Mo", "Mo", "Mo", "Mo", "Mo", "S", "S", "S", "S"], "positions": [[-0.474, 4.692, 2.0], [0.0, 7.373, 2.0], [1.422, 0.67, 2.0], [1.896, 3.352, 2.0], [2.37, 6.033, 2.0], [4.266, 2.011, 2.0], [4.74, 4.692, 2.0], [5.214, 7.373, 2.0], [6.636, 0.67, 2.0], [7.11, 3.352, 2.0], [-2.844, 6.033, 2.0], [-0.948, 2.011, 2.0], [0.948, 5.362, 4.223], [5.214, 0.0, 4.223], [2.844, 1.341, 4.223], [3.318, 4.022, 4.223], [3.792, 6.703, 4.223], [5.688, 2.681, 4.223], [6.162, 5.362, 4.223], [0.0, 0.0, 4.223], [8.058, 1.341, 4.223], [-1.896, 4.022, 4.223], [-1.422, 6.703, 4.223], [0.474, 2.681, 4.223], [2.369, 6.044, 6.425], [6.642, 0.674, 6.472], [4.27, 2.008, 6.425], [4.739, 4.69, 6.468], [5.218, 7.367, 6.447], [7.109, 3.354, 6.447], [-2.843, 6.035, 6.468], [1.418, 0.674, 6.42], [-0.956, 2.007, 6.472], [-0.473, 4.682, 6.426], [0.002, 7.37, 6.462], [1.895, 3.347, 6.46], [3.777, 6.708, 8.732], [8.068, 1.324, 8.66], [5.699, 2.667, 8.73], [6.161, 5.363, 8.693], [-0.003, 0.007, 8.733], [-1.89, 4.005, 8.735], [-1.432, 6.688, 8.598], [2.842, 1.335, 8.692], [0.5, 2.708, 8.643], [0.953, 5.36, 8.693], [5.184, 0.006, 8.644], [3.336, 4.021, 8.598], [5.224, 7.361, 10.953], [-0.989, 1.983, 10.898], [7.101, 3.369, 10.87], [-2.761, 6.067, 10.836], [1.434, 0.632, 10.809], [-0.475, 4.741, 10.856], [-0.033, 7.345, 10.789], [4.235, 2.036, 10.851], [1.935, 3.361, 10.798], [2.395, 5.996, 10.809], [6.679, 0.684, 10.907], [4.659, 4.659, 10.821], [8.282, 0.863, 12.697], [4.93, 0.342, 12.567], [0.388, 3.111, 12.568], [-4.235, 5.29, 12.537]], "held_atoms": [0, 1, 2, 3, 4, 5, 6, 7, 8, 9, 10, 11, 12, 13, 14, 15, 16, 17, 18, 19, 20, 21, 22, 23], "kicked_atoms": [60], "direction_of_the_kick": [0, 0, 1], "moves_of_over_0.2_Å_by_the_end_of_the_trial_at_6.297_eV": {"S 60": [0.04, -0.13, 2.85]}}, "run_times": ["r²SCAN relaxation in VASP (64 atoms): 1,052 s on 32 vCPUs (AMD EPYC).", "single point in VASP (r²SCAN), 6 runs (63 to 64 atoms): 267 to 1,091 s each on 32 vCPUs (AMD EPYC, Intel Xeon).", "single points of a free atom or molecule in VASP, in several spin states (r²SCAN) (1 atoms): 117 s on 16 vCPUs (AMD EPYC).", "a leg of a r²SCAN trajectory in VASP, 7 runs (64 atoms): 2,250 to 9,758 s each on 32 vCPUs (AMD EPYC, Intel Xeon).", "single points in VASP (r²SCAN, r²SCAN+rVV10, PBEsol, RPBE), 2 runs (63 to 64 atoms): 259 to 464 s each on 32 vCPUs (AMD EPYC, Intel Xeon).", "single points of a free atom or molecule in VASP, in several spin states (r²SCAN, r²SCAN+rVV10, PBEsol, RPBE) (1 atoms): 101 s on 16 vCPUs (AMD EPYC).", "r²SCAN single point in VASP, with Bader's charges by critic2 (64 atoms): 165 s on 32 vCPUs (AMD EPYC)."]}